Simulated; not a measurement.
{"material": "amorphous Hf₇₈Ba₁₁Si₁₁ oxide", "family": "optical oxide films and glasses", "design": {"base": "Hf", "second": "Si", "second_percent": 11, "third": "Ba", "third_percent": 11, "fourth": null, "fourth_percent": 0}, "nominal_atomic_percent": {"Ba": 3.81, "Hf": 26.99, "O": 65.4, "Si": 3.81}, "method": "One cell of this glass, which learned potentials quenched from the melt and DFT then relaxed. One cell's values scatter about the glass's. Springs kept the hot anions from pairing. So fast a quench leaves more disorder than a real glass has, and the composition may really crystallise or unmix. VASP then calculated the cells in r²SCAN+rVV10 at one k-point, without spin. A cell counts as relaxed if no force is over 0.15 eV/Å. A learned potential proposes how the ions follow a strain or a field, and directions in which it slides are pinned. That can leave one cell's modulus a fifth too high. The moduli are Voigt's averages, an upper bound. Neighbours are counted within 1.32 times the cation's usual distance to its three nearest anions, and their means are over the cations. The mean bond length averages each kind of bond's median. The formation energy is from the elements' crystals and molecules, whose runs had their own cutoff and k-meshes, with no correction. The electrons' responses are plain r²SCAN's. The spectrum is of independent electrons on a finer mesh, with the empty bands raised by HSE06's shift. Tauc's line is fitted where α is 30,000 to 200,000 per cm, and no gap is given where it ends well below the cells' lowest transitions. The index is at 633 nm, from ε∞ in a finite field, with that spectrum's dispersion.", "check_against_measurements": {"summary": "Against measurements on dense films and bulk glasses of oxides and oxynitrides, this method's mean error, and its root-mean-square error in a change, were: density 1% low and 5% (45 cases); Young's modulus 18% low and 21% (29 cases); index 1% high and 3% (34 cases); dielectric constant κ 3% low and 37% (76 cases); Tauc gap 13% low and 23% (31 cases, and 1 with no value). Over amorphous materials of all sorts, they were 1% high and 2% for 50 bond lengths, and 1% high and 13% for 53 coordination numbers. No formation energy or thermal conductivity was compared.", "properties": {"density": {"bar": "met", "least_change_taken_as_resolved": "12%"}, "Young's modulus": {"bar": "missed, with an error in a change of 21% (23% among films), against a bar of 11% and 64% for predicting no change", "least_change_taken_as_resolved": "26%"}, "refractive index": {"bar": "missed, with an error in a change of 4.1% among films, against a bar of 3.5% and 19% for predicting no change", "least_change_taken_as_resolved": "7%"}, "dielectric constant κ": {"bar": "missed, with an error in a change of 37% (45% among films), against a bar of 15% and 90% for predicting no change", "least_change_taken_as_resolved": "57%"}, "Tauc gap": {"bar": "missed, with an error in a change of 23%, against a bar of 9% and 39% for predicting no change", "least_change_taken_as_resolved": "26%"}, "mean bond length": {"bar": "missed, with an error in a change of 2.7% among films, against a bar of 2% and 22% for predicting no change", "least_change_taken_as_resolved": "4%"}, "mean coordination number": {"bar": "missed, with an error in a change of 13% (15% among films), against a bar of 10% and 69% for predicting no change", "least_change_taken_as_resolved": "17%"}}}, "atoms_in_the_cell": {"Ba": 4, "Hf": 27, "O": 64, "Si": 3}, "density_g_per_cm3": 8.291, "youngs_modulus_gpa": 121.871, "mean_coordination": 6.618, "mean_bond_length_angstrom": 2.241, "formation_energy_ev_per_atom": -3.644, "static_dielectric_constant": 18.505, "refractive_index": 2.0, "tauc_gap_ev": 5.549, "bulk_modulus_gpa": 107.36, "shear_modulus_gpa": 46.487, "electronic_dielectric_constant": 3.894, "hse06_gap_between_levels_at_gamma_ev": 5.161, "failures": [], "structure_from_the_learned_potential": {"cubic_cell_side_angstrom": 10.953, "positions_angstrom": {"Ba": [[0.868, 9.53, 2.269], [1.95, 5.603, 1.679], [7.583, 6.609, 6.984], [9.728, 1.394, 10.538]], "Hf": [[1.451, 7.637, 5.41], [7.904, 8.045, 2.185], [5.414, 0.454, 8.408], [6.171, 10.601, 0.984], [1.793, 3.608, 5.602], [8.221, 10.809, 7.263], [6.368, 0.123, 4.529], [2.577, 1.614, 8.17], [5.907, 3.191, 5.98], [7.497, 2.419, 2.234], [3.996, 5.879, 4.821], [3.629, 9.272, 10.665], [8.917, 5.384, 0.437], [0.129, 2.431, 3.1], [4.087, 2.496, 3.468], [9.136, 3.203, 6.493], [0.784, 4.18, 9.248], [5.579, 6.531, 10.715], [3.307, 10.875, 5.294], [9.67, 5.778, 3.69], [0.538, 9.354, 8.501], [0.234, 0.509, 6.135], [4.399, 8.57, 2.753], [2.552, 1.149, 0.464], [6.752, 3.384, 9.164], [2.853, 7.086, 8.312], [6.423, 5.234, 3.156]], "O": [[5.142, 2.952, 10.238], [6.542, 9.546, 2.79], [6.308, 5.395, 9.283], [4.097, 10.67, 1.207], [4.739, 9.727, 4.485], [9.3, 9.42, 2.834], [6.083, 3.82, 1.507], [8.262, 10.11, 5.215], [10.753, 4.77, 10.915], [2.075, 3.08, 3.663], [0.003, 4.437, 2.981], [10.542, 0.346, 4.136], [1.585, 9.762, 5.491], [8.303, 4.54, 2.439], [3.605, 2.776, 1.37], [5.89, 5.326, 5.385], [2.905, 8.156, 1.29], [2.457, 8.931, 8.966], [7.821, 6.802, 3.8], [9.692, 1.321, 7.212], [6.284, 10.538, 6.755], [10.204, 9.829, 6.99], [1.537, 2.409, 9.976], [7.52, 1.827, 5.853], [1.873, 5.564, 5.268], [2.832, 7.638, 3.892], [7.333, 1.195, 0.629], [7.915, 9.199, 0.351], [0.968, 7.609, 7.428], [2.028, 3.531, 7.647], [9.609, 6.868, 1.772], [10.191, 3.953, 8.031], [3.589, 7.075, 6.486], [10.836, 7.325, 4.33], [8.035, 9.167, 8.549], [10.204, 9.158, 9.99], [2.009, 5.715, 9.425], [5.537, 10.182, 10.007], [1.79, 10.321, 0.011], [4.426, 7.586, 9.491], [9.479, 2.274, 1.963], [3.864, 3.736, 5.451], [4.902, 1.432, 5.154], [4.229, 5.215, 0.369], [10.843, 2.65, 5.278], [5.706, 1.15, 2.69], [1.025, 0.337, 8.163], [5.165, 2.438, 7.762], [8.601, 6.964, 9.996], [7.012, 6.367, 1.227], [5.25, 6.964, 3.426], [8.207, 3.698, 10.477], [2.978, 0.731, 3.523], [4.247, 4.701, 3.137], [6.397, 3.293, 3.928], [0.951, 1.358, 1.635], [5.352, 8.369, 0.885], [8.045, 0.782, 3.422], [2.04, 1.486, 6.066], [9.157, 4.903, 5.413], [7.388, 1.198, 8.691], [3.74, 0.081, 7.297], [3.649, 0.867, 9.673], [7.373, 3.972, 7.289]], "Si": [[4.743, 3.685, 0.63], [9.085, 10.6, 3.886], [8.649, 8.601, 9.955]]}}, "structure_relaxed_by_dft": {"cubic_cell_side_angstrom": 10.906, "positions_angstrom": {"Ba": [[0.774, 9.411, 2.086], [1.896, 5.564, 1.626], [7.508, 6.592, 6.918], [9.714, 1.471, 10.453]], "Hf": [[1.406, 7.655, 5.434], [7.839, 8.004, 2.225], [5.406, 0.396, 8.356], [6.138, 10.551, 1.002], [1.739, 3.629, 5.513], [8.245, 10.716, 7.271], [6.361, 0.104, 4.553], [2.744, 1.755, 8.074], [5.832, 3.179, 5.932], [7.462, 2.395, 2.208], [3.934, 5.873, 4.757], [3.658, 9.22, 10.556], [8.893, 5.329, 0.491], [0.146, 2.345, 3.075], [4.068, 2.473, 3.418], [9.062, 3.169, 6.485], [0.792, 4.181, 9.203], [5.584, 6.498, 10.68], [3.282, 10.84, 5.249], [9.629, 5.746, 3.716], [0.689, 9.461, 8.655], [0.283, 0.52, 6.179], [4.33, 8.553, 2.742], [2.542, 1.114, 0.402], [6.716, 3.357, 9.134], [2.842, 7.043, 8.268], [6.367, 5.203, 3.143]], "O": [[5.074, 2.945, 10.152], [6.503, 9.497, 2.809], [6.295, 5.367, 9.241], [4.032, 10.626, 1.163], [4.717, 9.677, 4.488], [9.245, 9.368, 2.835], [6.041, 3.777, 1.481], [8.313, 10.08, 5.236], [10.707, 4.643, 0.009], [2.057, 3.064, 3.588], [10.891, 4.38, 3.038], [10.551, 0.348, 4.109], [1.555, 9.758, 5.505], [8.257, 4.495, 2.461], [3.569, 2.729, 1.329], [5.829, 5.29, 5.341], [2.87, 8.124, 1.231], [2.624, 8.951, 8.796], [7.764, 6.749, 3.826], [9.635, 1.313, 7.206], [6.3, 10.432, 6.719], [10.23, 9.828, 7.142], [1.663, 2.474, 9.903], [7.454, 1.814, 5.807], [1.827, 5.586, 5.18], [2.781, 7.669, 3.881], [7.322, 1.162, 0.599], [7.867, 9.117, 0.394], [1.002, 7.656, 7.462], [2.006, 3.644, 7.564], [9.587, 6.816, 1.812], [10.088, 3.868, 8.072], [3.573, 7.003, 6.449], [10.719, 7.328, 4.399], [8.014, 9.111, 8.569], [10.187, 9.129, 10.056], [1.93, 5.769, 9.468], [5.551, 10.101, 9.961], [1.71, 10.242, 10.697], [4.418, 7.514, 9.457], [9.446, 2.261, 1.948], [3.809, 3.729, 5.382], [4.871, 1.418, 5.109], [4.202, 5.202, 0.353], [10.777, 2.621, 5.27], [5.686, 1.117, 2.653], [1.125, 0.457, 8.124], [4.998, 2.408, 7.706], [8.601, 6.904, 10.012], [6.984, 6.313, 1.261], [5.196, 6.939, 3.389], [8.131, 3.664, 10.482], [2.95, 0.717, 3.458], [4.217, 4.676, 3.078], [6.331, 3.253, 3.898], [0.916, 1.285, 1.545], [5.332, 8.339, 0.897], [8.019, 0.767, 3.411], [2.077, 1.547, 6.02], [9.12, 4.891, 5.45], [7.322, 1.23, 8.636], [3.751, 0.092, 7.221], [3.66, 0.798, 9.604], [7.286, 3.93, 7.253]], "Si": [[4.695, 3.668, 0.608], [9.091, 10.564, 3.88], [8.649, 8.545, 9.966]]}}, "run_times": ["melt and quench on the learned potential PET-MAD-S 1.6 (with VASP's single points, to correct its pressure), 6 runs (98 to 101 atoms): 4,189 to 13,715 s each on 4 vCPUs (AMD EPYC, Intel Xeon).", "r²SCAN+rVV10 relaxation in VASP, 6 runs (98 to 101 atoms): 394 to 1,651 s each on 16 vCPUs (AMD EPYC, Intel Xeon).", "r²SCAN response to a field in VASP, 4 runs (98 to 101 atoms): 1,567 to 3,409 s each on 16 vCPUs (AMD EPYC, Intel Xeon).", "r²SCAN+rVV10 force constants in VASP, 4 runs (98 to 101 atoms): 554 to 2,447 s each on 16 vCPUs (AMD EPYC, Intel Xeon).", "r²SCAN+rVV10 elastic constants in VASP, 5 runs (98 to 101 atoms): 842 to 4,617 s each on 16 vCPUs (AMD EPYC, Intel Xeon).", "HSE06 levels in VASP, 4 runs (98 to 101 atoms): 386 to 442 s each on 16 vCPUs (AMD EPYC).", "r²SCAN optical spectrum in VASP, 4 runs (98 to 101 atoms): 691 to 873 s each on 16 vCPUs (AMD EPYC).", "r²SCAN+rVV10 elastic constants in VASP, with no result: 931 s on 16 vCPUs (AMD EPYC)."]}